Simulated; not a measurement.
{"formula": "CsSrHgI5", "space_group": "C2/c", "property": "Bader charges", "method": {"name": "r²SCAN+rVV10, with Bader's analysis of the density", "program": "our DFT code", "known_error": "In our tests on over 100 crystals, our DFT code's and VASP's mean charges of an element differed by 0.01 e in the median, and by about 0.3 e at most, in perchlorates, where our DFT code's match a calculation with all the electrons."}, "notes": ["Sites are numbered by element in the order of the structure's list, and are given only where an element's atoms differ by 0.05 e or more.", "A Bader charge is not an oxidation state: in a salt it's usually smaller, and in an alloy it also counts how the atoms share the space.", "Our own script averages the atoms' charges, and gives any maximum of the density on a bond between two like atoms of a non-metal or metalloid to those atoms.", "The values leave out spin–orbit coupling.", "The remaining notes are on the crystal's structure and ground state.", "The gap of a halide in r²SCAN+rVV10 is typically 25 to 35% too narrow, by our tests.", "With spin–orbit coupling a gap in r²SCAN+rVV10 is usually too narrow, so it needn't be nearer the real one than the gap without."], "values": {"mean_charges_e": {"Cs": 0.84, "Sr": 1.54, "Hg": 0.47, "I": -0.57}, "charges_of_unlike_sites_e": {"I1": -0.76, "I2": -0.51, "I3": -0.54}, "mean_basin_volumes_Å3": {"Cs": 41.5, "Sr": 20.7, "Hg": 28.4, "I": 56.3}}, "structure": {"cell": {"a": 10.524, "b": 13.907, "c": 11.364, "beta": 112.77}, "sites": [["Cs", "4e", 0, 0.3622, 0.25], ["Sr", "4a", 0, 0, 0], ["Hg", "4e", 0, 0.6841, 0.25], ["I", "4e", 0, 0.0948, 0.25], ["I", "8f", 0.1277, 0.2148, 0.612], ["I", "8f", 0.1849, 0.4249, 0.9603]], "relaxed_in": "r²SCAN+rVV10", "starting_structure": "a calculated one from the Alexandria database"}, "ground_state": {"method": "r²SCAN+rVV10", "program": "our DFT code", "energy_above_hull_meV_per_atom": 52, "magnetic_order": "none"}, "notes_on_the_results": {"notes": ["The basins leave out 3% of the cell, where the density is under 0.001 electrons per bohr³."]}, "run_times": {"this_property": ["Our DFT code, r²SCAN+rVV10 single point with Bader charges (16 atoms, 63 k-points): 22 s on 16 vCPUs (AMD EPYC)."]}}